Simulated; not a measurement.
{"formula": "MnFe3", "space_group": "P6_3/mmc", "property": "optical response and colour of a metal", "method": {"name": "r²SCAN", "program": "dft", "known_error": "In our tests on 21 metals, its reflectance near 633 nm missed the measured one by 4 percentage points in the median, but by 19 to 28 in copper, TiN and AuAl₂, and in an earlier test by 38 in VN."}, "notes": ["The spectrum is that of independent particles, without local fields or spin–orbit coupling. The free electrons' damping isn't calculated, but taken as 0.1 eV. The transitions between bands are smeared by 0.1 eV, and their lifetimes, which would smooth peaks and dips, are left out.", "A reflectance is a flat surface's at normal incidence, and the colour is that of its mirror reflection in daylight. They and ε are means over polarisations. The film is free-standing and has that mean ε, and the sunlight is AM1.5G. The sphere is far smaller than the wavelength, and a value for a range is a mean over photon energy.", "These are the figures of the magnetic order that is given, and can change much with that order. The plasma energy and colour can be far off if the moments are false.", "The lowest plasmon is taken as the first energy at which ε₁ rises through zero with an ε₂ under 2, or under 5 if that zero is sharp. The strongest peak of energy loss can lie far higher. Over 8 eV ε₁ often grazes zero, so the plasmon can be many eV wide, and another zero could have counted. Its energy hasn't been tested against measurement.", "The remaining notes are on the crystal's structure and ground state.", "r²SCAN puts the magnetic metals Cr, Fe and Co too low in energy beside many of their compounds, so one that has been made can seem unstable, most of all where that element is among its competing phases.", "r²SCAN can give a metal moments that are too large, or that the real one lacks, and can choose the wrong order."], "caution": "The crystal's structure or ground state is in some doubt; see the notes after the results.", "values": {"unscreened_plasma_energy_of_free_electrons_eV": 3.04, "least_unscreened_plasma_energy_over_polarisations_eV": 2.81, "polarisation_of_plasmon_and_onset": "along c", "lowest_plasmon_eV": 13.59, "interband_onset_eV": null, "reflectance_percent": {"450 nm": 60, "550 nm": 61, "633 nm": 61, "650 nm": 61}, "permittivity_at_633_nm": {"ε1": 1.6, "ε2": 33}, "interband_ε2": {"0.5 eV": 60, "0.75 eV": 57, "1 eV": 45, "1.25 eV": 35, "1.5 eV": 33, "2 eV": 33, "3 eV": 19, "5 eV": 7.5}, "colour_CIELAB": {"L*": 82, "a*": -1, "b*": 1, "C*": 1}, "sunlight_absorbed_by_an_opaque_piece_percent": 38, "daylight_through_a_10_nm_film_percent": 14, "width_of_hyperbolic_range_eV": 0.0, "absorption_of_a_small_sphere_in_water_um2_per_um3": {"400 to 700 nm": 11, "700 to 1350 nm": 3.7}, "mean_interband_ε2_from_800_to_2500_nm": 45}, "structure": {"cell": {"a": 5.168, "c": 4.175}, "sites": [["Mn", "2c", "1/3", "2/3", 0.25], ["Fe", "6h", 0.8414, 0.6828, 0.25]], "relaxed_in": "r²SCAN", "starting_structure": "a calculated one from the Open Quantum Materials Database"}, "ground_state": {"method": "r²SCAN", "program": "dft", "energy_above_hull_meV_per_atom": 164, "magnetic_order": "ferrimagnetic"}, "notes_on_the_results": {"notes": ["The free electrons' plasma energy is 3.04 eV (2.8 across c and 3.5 along c). The plasmon is given for light polarised along c, where the crystal conducts best. That polarisation's ε₁ first rises through zero at 1.35 eV, but with an ε₂ of 26 that is too damped to count as a plasmon. The lowest zero that is sharp, or has little loss, is the plasmon at 13.59 eV.", "For light polarised along c, the ε₂ of the transitions between bands is already over 1 at 0.3 eV, the lowest energy that is looked at, so no onset is given. A clear window, in which it stays under 1 just above the plasmon, is looked for only where the plasmon lies under 5 eV.", "The absorption of a small sphere of it in water has no strong, clear peak between 0.5 and 5 eV, but rises to 71 μm² per μm³ by 5 eV. The sphere's plasmon needs ε₁ near −3.5 and a small ε₂.", "From 0.41 eV to 1.34 eV, ε₁ is negative for one polarisation and positive for another, and that is the widest of several such stretches. But to count as hyperbolic it has to be larger in size than ε₂ in both, and no such range is 0.05 eV wide. Within that stretch it comes nearest at 0.84 eV, where ε is 18 + 52i across c and −17 + 57i along c.", "The remaining notes are on the crystal's structure and ground state.", "Another structure of this formula, one from the Materials Project in space group P4/mmm, lies 85 meV per atom below the crystal."]}, "run_times": {"this_property": ["r²SCAN single point with independent-particle optics (8 atoms, 1,200 k-points, 72 empty bands, spin-polarised): 31 min on 4 vCPUs (AMD EPYC)."]}}